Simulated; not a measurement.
{"what": "The least recoil energy that knocks SiH₃ off a surface, as in sputtering and in the ion step of plasma atomic layer etching", "surface": "Si(110), with one H on each top Si atom, then modified (added H: 6 in the cell, or 4.8 per nm²)", "kick": "It's given to the group SiH₃, led by its Si, along the outward normal. All its atoms get the same velocity, whereas a real collision usually hits one. Of a recoil of the Si alone, only 90% would be the motion of the group as a whole, so its threshold could be quite different.", "series": "Other records change the material, its ending, the modifier, its coverage, the kicked atoms or the angle.", "method": "Born–Oppenheimer molecular dynamics in plane-wave PAW DFT, with r²SCAN in VASP, a cutoff of 400 eV and no dipole correction. It has a shifted 2×2 mesh, Gaussian smearing of 0.08 eV, whose free energy it follows, and the PAW files H and Si.", "search": "The kicked atoms are given one common velocity, and the rest start still, at 0 K. Velocity Verlet moves them on VASP's forces, with no thermostat and a time step that keeps each move under about 0.1 Å. As bonds stretch, the electrons are solved again from spin-polarised starts, and a lower state is taken. A trial near the threshold then goes back to about where that state became the lower. The energy that it still gains is added to the outward motion of the kicked atoms and their ligands. A trial ends once the leading atom has turned back, or has come clear, with whatever it carries, by 2.5 Å more than the covalent radii's sum and at least 4 Å, or by 0.8 Å less once it's over the whole slab and pulled by under 0.2 eV/Å. One that does neither in 1.6 ps or 700 steps, or that nears the slab's next image, counts as not leaving. One that is clear counts as leaving if it has energy to spare. That is its kinetic energy along the normal, less the binding that remains and the numerical drift of the total energy, of which a hot molecule, or one with atoms that weren't kicked, is charged only its rise's share. The binding comes from the slab and the fragment calculated apart, each neutral and as it stands. Kicks are tried until one that takes it off and one that doesn't lie within 6%. That assumes that a stronger kick never does less, which can fail where the atom runs into others or can take them with it. Where that seemed likely, a weaker kick was tried too.", "limits": "This is one site and one direction, and counts only the first flight. What leaves is taken to be neutral, and the electrons stay in their lowest state that was found. Their total spin is free to change, which a real flight may be too quick for, and would then cost more. There are no vibrations, which would spread the threshold, and no spin–orbit coupling, which would lower it for a heavy open-shell atom. It isn't the ion energy at which sputtering begins, since an ion passes on only part of its energy, and that has to be turned outwards.", "check_against_measurements": "Three thresholds in r²SCAN were checked against electron-beam damage. A threshold's largest part is the energy to free an atom, which was checked by 24 elements' cohesive energies, without zero-point or spin–orbit terms. In r²SCAN those are a mean of 0.36 eV (6%) off, and the differences between elements 0.51 eV (25%), of which 94% have the right sign. The three thresholds meet the marks that were set beforehand, but those differences miss theirs, of 20%, so a comparison between elemental solids is rough. Si's own cohesive energy is 4.67 eV, 0.2% over its sublimation enthalpy at 298 K (CODATA, 1989). Its bonds to other elements weren't checked.", "slab": "H₃₀Si₆₀, over 125 Å². The slab was cut from the bulk crystal, with 5 atomic layers and an H-capped back. The lowest layer and its H are held. The modified layer is the lowest, in r²SCAN+rVV10 in our DFT code, of those that learned potentials proposed after 7,913 trial structures. A plasma leaves a layer that is less ordered, and often thicker. Its lattice is r²SCAN+rVV10's, from our DFT code. Its free atoms were relaxed in r²SCAN in VASP, to a largest force of 0.02 eV/Å.", "threshold_in_r²SCAN": {"eV": 3.98, "between_eV": [3.89, 4.104], "found": "where the spare energy vanishes, by interpolation", "the_Si_leaves_just_above_it_as": "SiH₃", "ratio_to_the_frozen_removal_energy": 1.38}, "the_kicked_atoms": {"about": "In r²SCAN, before the kick. Bonds are judged by distance, up to 1.25 times the covalent radii's sum, but none is counted between a compound's cations, and only one for an H on a non-metal. Bader's charges scatter by about 0.1 e between like atoms, and divide a bond between the host's own atoms unreliably.", "kicked_mass_Da": 31.1, "depth_of_the_Si_under_the_highest_atom_Å": 0.97, "bonds_to_the_rest_Å": {"Si–Si": [2.35]}, "bonds_within_the_group_Å": {"Si–H": [1.48, 1.49, 1.49]}, "Bader_charges_e": {"the_kicked_Si": 1.96, "the_whole_group": 0.09, "mean_of_the_atoms_that_hold_it": {"Si": -0.02}}, "the_slab's_gap_on_these_k_points_eV": 2.16}, "frozen_removal_energy": {"about": "The energy to take the kicked atoms far away with every atom frozen, theirs and the slab's, as single points on the r²SCAN structure. The slab and the free atoms are each neutral, and each the lowest that a few starting spins led to. The other methods start from r²SCAN's electronic states, and only rVV10 has long-range dispersion. Nothing relaxes, so it's more than a desorption energy.", "eV": {"r²SCAN": 2.89, "r²SCAN+rVV10": 3.05, "PBEsol": 3.05, "RPBE": 2.54, "HSE06": 2.91}, "the_methods": "agree that it costs energy", "spread_eV": 0.51, "spread_%_of_r²SCAN's": 17.7, "moments_in_r²SCAN_μB": {"free SiH₃": 1, "the slab that is left": 1.0}}, "trials_in_r²SCAN": [{"kick_eV": 3.89, "outcome": "SiH₃ comes clear, but would fall back", "after_fs": 141, "steps_calculated": 73, "highest_rise_of_the_group's_centre_Å": 2.74, "kinetic_energy_along_the_normal_eV": 0.02, "binding_that_remains_eV": 0.11, "spare_eV": -0.12, "gained_by_changes_of_spin_state_eV": 0.03, "drift_of_the_total_energy_%_of_the_kick": 0.7}, {"kick_eV": 4.104, "outcome": "SiH₃ leaves", "after_fs": 110, "steps_calculated": 60, "highest_rise_of_the_group's_centre_Å": 2.95, "kinetic_energy_along_the_normal_eV": 0.28, "binding_that_remains_eV": 0.1, "spare_eV": 0.15, "gained_by_changes_of_spin_state_eV": 0.03, "drift_of_the_total_energy_%_of_the_kick": 0.7}, {"kick_eV": 4.342, "outcome": "SiH₃ leaves", "after_fs": 95, "steps_calculated": 52, "highest_rise_of_the_group's_centre_Å": 2.99, "kinetic_energy_along_the_normal_eV": 0.61, "binding_that_remains_eV": 0.1, "spare_eV": 0.47, "gained_by_changes_of_spin_state_eV": 0.03, "drift_of_the_total_energy_%_of_the_kick": 0.7}], "the_slowest_flight_that_left": {"about": "In r²SCAN, after the kick of 4.104 eV. The rise, the kinetic energy and the pull are along the normal, for the centre of mass of the kicked atoms with any ligands that hung on them, less any that have broken away. Their moment is that within the PAW spheres, which hold only part of it.", "columns": ["fs", "rise_Å", "kinetic_energy_eV", "the_cell's_potential_energy_eV", "pull_back_eV_per_Å", "moment_μB"], "rows": [[11.73, 0.57, 3.39, 0.68, 1.9, 0.0], [21.92, 1.01, 2.54, 1.37, 1.92, 0.0], [37.24, 1.55, 1.56, 2.16, 1.65, 0.0], [55.31, 2.03, 0.83, 2.89, 1.39, 0.0], [79.51, 2.5, 0.44, 3.33, 0.6, 0.25]], "hardest_pull_eV_per_Å": 1.97, "at_a_rise_of_Å": 0.87, "as_SiH₃_comes_clear": {"angle_from_the_normal_deg": 36, "kinetic_energy_of_its_sideways_motion_eV": 0.15, "kinetic_energy_of_its_rotation_and_vibration_eV": 0.0, "kinetic_energy_of_the_slab_eV": 0.36, "largest_move_of_an_atom_of_the_slab_Å": 0.43}}, "tests_of_the_method": {"The frozen removal energy in r²SCAN on a Γ-centred 3×3 mesh": {"eV": 2.89, "difference_eV": 0.0, "difference_%": 0.0}}, "structure": {"about": "In Å, with atoms counted from 0.", "cell": [[11.531, 0.0, 0.0], [0.0, 10.872, 0.0], [0.0, 0.0, 25.9]], "symbols": ["Si", "Si", "Si", "Si", "Si", "Si", "Si", "Si", "Si", "Si", "Si", "Si", "H", "H", "H", "H", "H", "H", "H", "H", "H", "H", "H", "H", "Si", "Si", "Si", "Si", "Si", "Si", "Si", "Si", "Si", "Si", "Si", "Si", "Si", "Si", "Si", "Si", "Si", "Si", "Si", "Si", "Si", "Si", "Si", "Si", "Si", "Si", "Si", "Si", "Si", "Si", "Si", "Si", "Si", "Si", "Si", "Si", "Si", "Si", "Si", "Si", "Si", "Si", "Si", "Si", "Si", "Si", "H", "H", "H", "H", "H", "H", "H", "H", "H", "H", "H", "H", "H", "H", "H", "Si", "Si", "H", "H", "H"], "positions": [[9.609, 4.077, 3.214], [9.609, 9.513, 3.214], [1.922, 4.077, 3.214], [1.922, 9.513, 3.214], [5.766, 4.077, 3.214], [5.766, 9.513, 3.214], [7.687, 0.0, 3.214], [7.687, 5.436, 3.214], [0.0, 0.0, 3.214], [0.0, 5.436, 3.214], [3.844, 0.0, 3.214], [3.844, 5.436, 3.214], [9.609, 3.203, 2.0], [9.609, 8.639, 2.0], [1.922, 3.203, 2.0], [1.922, 8.639, 2.0], [5.766, 3.203, 2.0], [5.766, 8.639, 2.0], [7.687, 0.874, 2.0], [7.687, 6.31, 2.0], [0.0, 0.874, 2.0], [0.0, 6.31, 2.0], [3.844, 0.874, 2.0], [3.844, 6.31, 2.0], [0.001, 6.795, 5.13], [-0.001, 1.356, 5.13], [3.841, 6.797, 5.126], [3.842, 1.364, 5.12], [7.691, 6.793, 5.13], [7.688, 1.357, 5.135], [9.61, 2.718, 5.13], [9.61, 8.154, 5.131], [1.917, 2.719, 5.129], [1.921, 8.156, 5.137], [5.767, 2.718, 5.125], [5.768, 8.149, 5.122], [1.924, 9.515, 7.064], [1.916, 4.079, 7.047], [5.766, 9.508, 7.037], [5.764, 4.085, 7.038], [9.609, 9.509, 7.053], [9.615, 4.079, 7.048], [-0.002, 5.448, 7.058], [0.001, -0.002, 7.052], [3.837, 5.434, 7.04], [3.846, -0.006, 7.024], [7.693, 5.435, 7.051], [7.687, -0.007, 7.056], [3.852, 1.374, 8.913], [3.834, 6.777, 8.966], [7.684, 1.368, 8.965], [7.692, 6.786, 8.978], [0.011, 1.358, 8.97], [0.005, 6.813, 8.983], [1.94, 8.168, 8.998], [1.926, 2.72, 8.967], [5.757, 8.116, 8.927], [5.767, 2.724, 8.949], [9.598, 8.166, 8.985], [9.613, 2.713, 8.961], [5.766, 4.074, 10.862], [9.604, 4.078, 10.87], [9.574, 9.559, 10.882], [1.918, 4.08, 10.884], [1.699, 9.277, 11.071], [3.844, 5.418, 10.88], [7.801, 11.085, 11.004], [7.682, 5.424, 10.897], [-0.014, 10.871, 10.883], [-0.01, 5.416, 10.877], [9.627, 8.699, 12.101], [1.044, 8.207, 11.884], [3.856, 6.304, 12.086], [6.496, 10.509, 11.411], [1.92, 3.2, 12.09], [6.948, 7.993, 12.656], [9.629, 3.232, 12.098], [5.733, 8.971, 10.145], [8.843, 6.792, 13.561], [5.77, 3.198, 12.073], [3.874, 0.491, 10.116], [-0.029, 11.748, 12.093], [8.18, 12.086, 12.04], [11.49, 6.237, 12.121], [6.615, 5.908, 13.817], [3.437, 9.922, 12.513], [7.523, 6.646, 12.9], [4.692, 9.175, 12.259], [3.718, 11.376, 12.478], [2.953, 9.572, 13.873]], "held_atoms": [0, 1, 2, 3, 4, 5, 6, 7, 8, 9, 10, 11, 12, 13, 14, 15, 16, 17, 18, 19, 20, 21, 22, 23], "kicked_atoms": [86, 75, 78, 84], "direction_of_the_kick": [0, 0, 1], "moves_of_over_0.2_Å_by_the_end_of_the_trial_at_4.104_eV": {"Si 46": [-0.01, 0.07, 0.24], "Si 51": [-0.03, -0.03, 0.39], "Si 60": [0.02, 0.08, 0.23], "Si 61": [-0.04, 0.08, 0.21], "Si 67": [-0.01, 0.06, 0.42], "H 75": [0.17, -0.7, 3.44], "H 78": [0.18, -1.03, 2.8], "H 84": [0.15, -1.02, 2.59], "Si 86": [0.13, -0.72, 2.95], "H 87": [-0.08, -0.13, 0.19]}}, "run_times": ["r²SCAN relaxation in VASP (90 atoms): 294 s on 32 vCPUs (Intel Xeon).", "single point in VASP (r²SCAN), 7 runs (86 to 90 atoms): 71 to 533 s each on 32 vCPUs (AMD EPYC, Intel Xeon).", "single points of a free atom or molecule in VASP, in several spin states (r²SCAN), 4 runs (4 atoms): 52 to 98 s each on 16 vCPUs (AMD EPYC, Intel Xeon).", "a leg of a r²SCAN trajectory in VASP, 3 runs (90 atoms): 2,225 to 3,510 s each on 32 vCPUs (AMD EPYC, Intel Xeon).", "single points in VASP (r²SCAN, r²SCAN+rVV10, PBEsol, RPBE), 2 runs (86 to 90 atoms): 113 to 293 s each on 32 vCPUs (AMD EPYC, Intel Xeon).", "single points of a free atom or molecule in VASP, in several spin states (r²SCAN, r²SCAN+rVV10, PBEsol, RPBE) (4 atoms): 100 s on 16 vCPUs (AMD EPYC).", "r²SCAN single point in VASP, with Bader's charges by critic2 (90 atoms): 144 s on 32 vCPUs (Intel Xeon).", "single points in VASP (r²SCAN, HSE06), 2 runs (86 to 90 atoms): 810 to 1,737 s each on 32 vCPUs (Intel Xeon).", "single points of a free atom or molecule in VASP, in several spin states (r²SCAN, HSE06) (4 atoms): 96 s on 16 vCPUs (AMD EPYC)."]}